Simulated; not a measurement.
{"material": "amorphous Zr₆₈Si₃₂", "nominal_atomic_percent": {"Si": 32.0, "Zr": 68.0}, "how_its_cells_were_made": "The learned potential PET-MAD-S 1.6 cooled 6 melts of about 100 atoms (starting temperature 2500 to 3000 K) at 27 to 33 K/ps, with its pressure corrected to DFT's, to 45% of their starting temperature, and then to 300 K in a few ps. VASP, in r²SCAN at one k-point, without spin, then relaxed each glass's atoms and volume at 0 K. So fast a quench leaves more disorder than a real glass has, and the composition may really crystallise or unmix.", "cell": "Number 6 of 6. One cell's values scatter about the glass's.", "atoms_in_the_cell": {"Si": 32, "Zr": 68}, "structure": {"method": "A learned potential's quench, relaxed in r²SCAN by VASP.", "cubic_cell_side_angstrom": 12.65, "positions_angstrom": {"Si": [[4.04, 12.19, 9.46], [2.42, 8.78, 8.65], [6.53, 3.76, 2.3], [11.89, 7.55, 12.58], [8.23, 6.33, 0.22], [5.84, 3.44, 6.0], [3.3, 0.23, 5.03], [0.23, 11.07, 5.56], [1.42, 3.06, 0.61], [5.67, 7.18, 8.11], [10.09, 1.48, 8.82], [12.21, 4.96, 10.11], [2.6, 2.82, 8.15], [6.38, 12.59, 9.22], [5.6, 8.44, 2.86], [4.41, 0.35, 1.61], [9.49, 1.42, 3.19], [5.33, 8.97, 11.45], [2.44, 5.7, 5.15], [7.08, 5.54, 5.2], [6.9, 3.78, 9.7], [0.4, 0.64, 1.22], [11.94, 11.17, 1.57], [1.86, 9.38, 5.02], [8.2, 11.69, 0.1], [7.15, 10.25, 6.26], [11.32, 5.26, 3.13], [4.66, 4.7, 11.25], [9.9, 3.89, 6.92], [0.33, 6.93, 2.11], [3.18, 8.13, 12.45], [0.71, 10.4, 9.27]], "Zr": [[8.65, 11.83, 7.96], [9.4, 11.21, 2.63], [10.33, 0.78, 0.69], [10.71, 9.55, 9.39], [1.58, 0.63, 9.43], [3.74, 6.99, 10.09], [8.07, 1.29, 10.9], [10.32, 9.77, 12.55], [0.97, 1.14, 6.02], [6.38, 11.29, 2.52], [0.14, 6.93, 4.94], [11.73, 12.62, 3.75], [1.52, 5.68, 7.86], [2.26, 1.7, 2.91], [10.3, 12.11, 10.64], [4.62, 10.45, 4.9], [12.4, 2.94, 8.24], [2.09, 3.75, 10.62], [8.39, 8.26, 7.92], [9.64, 6.54, 5.13], [5.41, 1.63, 3.96], [9.61, 3.92, 9.97], [7.57, 2.14, 7.65], [7.25, 1.29, 1.52], [6.13, 7.86, 5.59], [7.42, 6.32, 2.75], [7.39, 8.92, 0.68], [10.16, 10.11, 5.83], [6.8, 6.65, 10.48], [2.23, 5.8, 0.23], [7.77, 12.59, 4.92], [0.07, 8.83, 7.18], [1.92, 11.42, 3.05], [12.24, 4.04, 5.43], [8.25, 3.35, 4.55], [2.81, 7.83, 3.01], [0.69, 7.6, 10.44], [2.51, 11.1, 7.2], [1.03, 9.28, 0.79], [4.87, 2.05, 10.31], [10.17, 7.42, 1.94], [0.17, 11.54, 11.67], [7.11, 3.91, 12.31], [3.1, 3.13, 5.53], [5.58, 11.92, 11.88], [11.86, 12.13, 7.85], [5.29, 9.88, 8.49], [4.76, 5.09, 3.9], [8.18, 9.04, 3.85], [7.76, 5.36, 7.68], [4.16, 10.12, 1.2], [9.34, 3.94, 1.54], [4.68, 4.56, 8.23], [10.31, 1.33, 6.01], [12.04, 9.4, 3.54], [2.9, 10.25, 10.86], [12.0, 4.89, 0.3], [5.22, 6.47, 0.69], [4.63, 0.93, 7.2], [11.94, 2.7, 2.63], [11.05, 6.18, 7.89], [2.62, 0.59, 12.27], [4.23, 3.14, 0.88], [7.86, 10.18, 10.44], [3.39, 7.74, 6.5], [12.09, 2.05, 11.3], [1.6, 4.66, 2.85], [9.95, 6.9, 10.85]]}}, "density": {"method": "The volume that VASP's r²SCAN gave after the learned potential's quench.", "known_error": "Against 31 measured amorphous metals it was 3% high on average, and its root-mean-square error in a change was 9%.", "g_per_cm3": 5.83}, "resistivity": {"method": "Calculated by the Kubo–Greenwood formula, in r²SCAN without spin, by our plane-wave PAW DFT code, at 500 eV on a shifted 3×3×3 mesh. The formula's delta function is broadened to a half-width of 0.1 eV at 1/e of its height. The conductivity is averaged over the axes. The structure is VASP's relaxed one, with no thermal motion, so the temperature enters only by the Fermi function. Spin–orbit coupling, localisation beyond the cell, and a real sample's impurities, voids and surfaces are left out.", "known_error": "It narrowly missed our bar on 93 measured amorphous metals with under 40% of Mn, Fe and Co. It was about 10% low on average, and the root-mean-square error of the logarithm was 26% (32% among films), against 53% for one constant. By a split made afterwards, the 71 that are based on transition metals give 21% against 28%, with 83% of clearly different pairs in the right order, where our bar is 85%. All ten that measure over 300 µΩ cm came out at 0.4 to 0.7 of that. Only one of the 93 held nitrogen, and none was a boride or phosphide of an early transition metal.", "at_300_k_microohm_cm": 210.0, "at_other_broadenings_microohm_cm": {"0.05 eV": 214.0, "0.2 eV": 201.0, "0.4 eV": 193.0}, "notes_on_the_results": {"cautions": ["The ten checked alloys that were calculated at over 200 µΩ cm came out at 0.5 to 1.4 of their measured values, and mostly too low."]}}, "density_of_states": {"method": "Our sums over the same levels, in r²SCAN without spin, by our plane-wave PAW DFT code, each broadened by exp(−x²/s²) with s = 0.15 eV, and counting both spins.", "known_error": "It wasn't checked against measurements. A measured Sommerfeld coefficient is larger than the bare one, by the electrons' coupling to vibrations and spins.", "at_the_fermi_level_per_ev_and_atom": 0.77}, "run_times": ["r²SCAN ground state and Kubo–Greenwood sums in our DFT code (100 atoms): 218 s on 16 vCPUs (AMD EPYC)."]}